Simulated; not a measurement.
{"step": "Al(CH3)3F* + MoF5* → Al(CH3)2F* + Mo(CH3)F5*", "face": "Mo(111)", "about": "Part of a network of reactions for the thermal atomic layer deposition of Mo on itself. The slab was cut from the crystal at rev-vdW-DF2's lattice (a = 3.149 Å), and is 9.7 Å thick, with its lowest 50% of atoms held. In rev-vdW-DF2 its surface energy is 8% above that of the lowest face that was tried, (110). In rev-vdW-DF2's tests of this slab with Cl, CO and an adatom, a finer k-mesh than the energies' moved an energy of adsorption by up to 0.03 eV (1.5%), a wider cell (where the site was the same) by 0.010 eV (0.6%), and more held layers by 0.06 eV (3.7%), where the percentages are of those energies' mean size.", "method": "Plane-wave PAW DFT in our DFT code. rev-vdW-DF2 made the structures and vibrations, from starts that learned potentials proposed, and r²SCAN+rVV10, optB88-vdW and RPBE are single points on those structures. optB88-vdW is close kin to rev-vdW-DF2, so their agreement shows little, and RPBE has no dispersion, so it binds large fragments too weakly. A star marks what is adsorbed. Each fragment is alone in its cell on a clean face, where a film that grows is crowded and rough. Energies are electronic, with no zero-point energy unless they say so. The slab is Mo108, with its lowest 54 atoms held, in a cell of 1.55 nm² by 27.5 Å, with a dipole correction. Its k-mesh is 2×2 shifted for structures and 2×2 shifted for energies, which are extrapolated from a Gaussian smearing of 0.2 eV. Each energy had a search for lower electronic states. rev-vdW-DF2's also tested for a magnet, and the other methods have spin only where it found one. Wavenumbers are with the slab held still, so by the reduced mass the stretch of a bond to one of its atoms is too low, by up to about half where that atom is much the lighter. Reactants and products are each at their lowest found, and apart, from runs that aren't among those timed here. For a metal complex that any cycle doses, a whole silane, H2, O2, O3 and N2O, that is only among the forms in which it lands from the gas. Atoms count as bonded within 1.22 times the sum of their covalent radii plus 0.1 Å, and hollows of different stacking aren't told apart.", "search": "The learned potential PET-MAD began 36 scans and 80 guesses with the bonds half made, and refined the lowest. Another learned potential climbed from 32 copies of the lowest tops. DFT tried 2 of the lowest paths, and a lower one may exist. Moves between sites and conformers are taken to be faster than the step. One calculator jumped between all these structures, which is the likely cause of any warning on its trajectory's energy.", "known_errors": ["Against 15 barriers of small molecules on Ru, Rh, Ir and NiAl, derived from measurements (three are those of functionals that match molecular beams, one of them RPBE), the mean absolute error was 0.41 eV (46% of the mean size) in rev-vdW-DF2, 0.50 (55%) in r²SCAN+rVV10, 0.35 (39%) in optB88-vdW and 0.16 (18%) in RPBE. On average rev-vdW-DF2 put the 7 from the gas 0.56 eV (77%) too low, the 5 splittings on the surface 0.29 eV (31%) too low and the 3 recombinations 0.28 eV (22%) too high. In rev-vdW-DF2, 29 differences between them of over 0.2 eV (0.87 on average) were 58% off, and 86% had the right sign. So rev-vdW-DF2 missed our pass mark (0.2 eV and 25%, with differences under 50% off and 85% right in sign). RPBE met it. Trends between faces are barely tested. No measured case had a halogen, a precursor or a large ligand, or was on Mo or a silicide.", "In all 26 whole reactions that were checked against tabulated enthalpies (of metal halides, carbonyls and RuO₄), all four methods put the way from the gaseous precursor to the film too far uphill, by a mean 1.6 to 1.9 eV a molecule (47% to 57% of the mean size). Their spread doesn't show this error, and how it's shared among the steps is unknown.", "A random 162 steps were searched again on PET-MAD alone, about three times as hard and from another seed. In rev-vdW-DF2 its top was over 0.1 eV lower (about 14% of a typical barrier) in 24, and that much higher in 11. Only 10 of the lower ones were converged saddles that lead to the products, and those were at most 0.5 eV lower.", "As a test of the program alone, VASP made r²SCAN+rVV10 single points on the same structures for 1099 steps of smaller fragments without spin. Its barriers differed from our DFT code's by a mean 0.004 eV (0.6% of their mean size), and by at most 0.03."], "outcome": "On the lowest proposed path DFT couldn't converge this step's saddle, so the barrier is only an estimate, which may be too high or too low. The top is no stationary point: DFT relaxed it with its reacting coordinates held where PET-MAD's path was highest, and with springs on any other bond within the adsorbate that was about to part. Its distances from the slab were held too, as a first relaxation slid away from that point or was otherwise unsound. ", "reaction_energy_eV": {"rev-vdW-DF2": -0.69, "r²SCAN+rVV10": -0.89, "optB88-vdW": -0.58, "RPBE": -0.34, "range": "0.55 eV, 88% of their mean size (0.31 eV without RPBE)", "signs": "agree"}, "in_rev-vdW-DF2": {"apart": {"Al(CH3)3F*": "C to 1 Mo (×2); H to 1 Mo (×2); F to 1 Mo", "MoF5*": "Mo to 7 Mo; F to 2 Mo (×2); F to 1 Mo (×2)", "Al(CH3)2F*": "Al to 7 Mo; C to 1 Mo (×2); F to 1 Mo", "Mo(CH3)F5*": "Mo to 5 Mo; F to 2 Mo (×2); F to 1 Mo (×3)"}, "at_the_top": {"bonds_to_the_slab_Å": {"C2–Mo(s)": [2.16], "C6–Mo(s)": [2.48], "C10–Mo(s)": [2.64], "Mo15–Mo(s)": [2.71, 2.77, 2.81, 3.02, 3.16, 3.31, 3.35], "F16–Mo(s)": [2.17, 2.33], "F18–Mo(s)": [2.02], "F19–Mo(s)": [2.24, 2.29], "F20–Mo(s)": [2.12, 2.26]}, "own_bonds_Å": {"Al1–C6": 1.99, "Al1–C10": 1.96, "Al1–F14": 1.67, "Mo15–F16": 2.2, "Mo15–F17": 1.92, "Mo15–F18": 2.1, "Mo15–F19": 2.13, "Mo15–F20": 2.43}, "bader_charge_e": -2.41, "bader_charges_e": {"Al1": 2.29, "C2": -0.39, "C6": -0.85, "C10": -0.77, "F14": -0.87, "Mo15": 1.42, "F16": -0.71, "F17": -0.6, "F18": -0.65, "F19": -0.69, "F20": -0.71}, "work_function_eV": {"clean": 4.27, "with_it": 4.86}, "d_band_centre_of_the_bonded_atoms_when_clean_eV": -0.15, "largest_move_of_a_slab_atom_Å": 0.19, "wavenumbers_cm-1": "92i 71i 29 35 53 68 76 94 101 110 129 132 147 149 164 175 192 224 228 234 248 274 279 285 305 333 360 377 388 406 431 464 502 540 559 587 589 600 620 662 778 829 1087 1147 1157 1355 1358 1374 1389 1434 1435 2631 2683 2836 2851 2852 2926 2935 2976 3067"}}, "notes": ["Whatever has over nine atoms other than H is in a wider cell than the rest. Each energy is taken against its own cell's clean slab.", "Past the top further bonds part, to give Al(CH3)2F* + Mo(CH3)F2* + 3 F*, so the path doesn't end at the equation's products, and any backward rate follows only from detailed balance."], "run_times": ["a search for a fragment's poses with the learned potential PET-MAD (122 atoms): 960 s on 16 vCPUs (AMD EPYC).", "a search for a step's saddles with the learned potential PET-MAD (128 atoms): 7,381 s on 16 vCPUs (Intel Xeon).", "rev-vdW-DF2 search for a saddle and its ends in our DFT code, with the learned potential PET-MAD choosing the steps, 2 runs (128 atoms): 3,635 to 23,887 s each on 16 vCPUs (Intel Xeon).", "rev-vdW-DF2 relaxation of a slab in our DFT code (108 atoms): 110 s on 16 vCPUs (AMD EPYC).", "rev-vdW-DF2 single point on a slab in our DFT code, with a search for lower electronic states, 3 runs (108 to 128 atoms): 54 to 1,559 s each on 16 vCPUs (AMD EPYC, Intel Xeon).", "r²SCAN+rVV10 single point on a slab in our DFT code, with a search for lower electronic states, 2 runs (108 to 128 atoms): 330 to 436 s each on 16 vCPUs (AMD EPYC, Intel Xeon).", "optB88-vdW single point on a slab in our DFT code, with a search for lower electronic states, 2 runs (108 to 128 atoms): 64 to 97 s each on 16 vCPUs (AMD EPYC).", "RPBE single point on a slab in our DFT code, with a search for lower electronic states, 2 runs (108 to 128 atoms): 65 to 70 s each on 16 vCPUs (AMD EPYC).", "searches for saddles and their ends with a learned potential, and not DFT (128 atoms): 55 s on one shared H100.", "rev-vdW-DF2 relaxation of a held top in our DFT code, with the learned potential PET-MAD choosing the steps (128 atoms): 386 s on 16 vCPUs (Intel Xeon).", "rev-vdW-DF2 force constants of an adsorbate by finite differences in our DFT code, 4 runs (128 atoms): 1,087 to 2,692 s each on 16 vCPUs (AMD EPYC, Intel Xeon)."]}